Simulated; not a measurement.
{"series": "Pt(CH2CHCH2)(CH2CHCH)*, on the clean faces of conductors", "what_changes": "the face", "about": "These values are gathered from the members' own records, and the series may have further members that aren't given here. A pair of members is compared in the methods that have both. The methods disagree on it if two put it in opposite orders, each by more than any stated margin, and it's otherwise too close to tell if one is within that margin. Signs are counted likewise. A percentage is null where the mean size is within the margin. Agreement between methods doesn't show that they're right.", "quantities": [{"quantity": "the energy of Pt(solid) + 6 CH4(g) → Pt(CH2CHCH2)(CH2CHCH)* + 7.5 H2(g), in eV", "methods_and_checks": ["Plane-wave PAW DFT. rev-vdW-DF2 made the structures and vibrations, from starts that learned potentials proposed, and r²SCAN+rVV10, optB88-vdW and RPBE are single points on those structures. optB88-vdW is close kin to rev-vdW-DF2, so their agreement shows little, and RPBE has no dispersion, so it binds large fragments too weakly. A star marks what is adsorbed. Each fragment is alone in its cell on a clean face, where a film that grows is crowded and rough. Energies are electronic, with no zero-point energy unless they say so. Against 9 binding energies of H, O and small molecules on Ru, Rh and Ir, derived from measurements, the mean absolute error was 0.33 eV (29% of the mean size) in rev-vdW-DF2, 0.49 (43%) in r²SCAN+rVV10, 0.33 (29%) in optB88-vdW and 0.29 (25%) in RPBE. In rev-vdW-DF2, all of them were too strong. RPBE's error is mostly that of NH₃ and two alkanes, which it binds too weakly or not at all. In rev-vdW-DF2, 7 differences between them of over 0.2 eV (0.61 on average) were 25% off, and 100% had the right sign. So rev-vdW-DF2 missed our pass mark (0.2 eV and 25%, with differences under 50% off and 85% right in sign). Trends between faces are barely tested. No measured case had a halogen, a precursor or a large ligand, or was on Mo or a compound. In all 26 whole reactions that were checked against tabulated enthalpies (of metal halides, carbonyls and RuO₄), all four methods put the way from the gaseous precursor to the film too far uphill, by a mean 1.6 to 1.9 eV a molecule (47% to 57% of the mean size). Their spread doesn't show this error, and how it's shared among the steps is unknown."], "members": [{"member": "Pt(111)", "rev-vdW-DF2": 4.77, "r²SCAN+rVV10": 4.97, "optB88-vdW": 4.79, "RPBE": 6.99}, {"member": "PtSi(011)", "rev-vdW-DF2": 4.07, "r²SCAN+rVV10": 4.26, "optB88-vdW": 4.04, "RPBE": 5.76}], "agreement": {"margin": 0.05, "all methods but RPBE": {"on_each_member's_sign": {"agree": 2, "disagree": 0}, "on_each_pair's_order": {"agree": 1, "disagree": 0}}, "all methods": {"on_each_member's_sign": {"agree": 2, "disagree": 0}, "on_each_pair's_order": {"agree": 1, "disagree": 0}}, "r²SCAN+rVV10 against rev-vdW-DF2": {"on_each_member's_sign": {"agree": 2, "disagree": 0}, "on_each_pair's_order": {"agree": 1, "disagree": 0}, "mean_difference": 0.195, "mean_absolute_difference_as_percent_of_the_mean_size": 4.4, "mean_absolute_difference_in_changes_between_members_as_percent_of_their_mean_size": 1.4}, "optB88-vdW against rev-vdW-DF2": {"on_each_member's_sign": {"agree": 2, "disagree": 0}, "on_each_pair's_order": {"agree": 1, "disagree": 0}, "mean_difference": -0.005, "mean_absolute_difference_as_percent_of_the_mean_size": 0.6, "mean_absolute_difference_in_changes_between_members_as_percent_of_their_mean_size": 7.1}, "RPBE against rev-vdW-DF2": {"on_each_member's_sign": {"agree": 2, "disagree": 0}, "on_each_pair's_order": {"agree": 1, "disagree": 0}, "mean_difference": 1.96, "mean_absolute_difference_as_percent_of_the_mean_size": 44.2, "mean_absolute_difference_in_changes_between_members_as_percent_of_their_mean_size": 75.7}}}]}